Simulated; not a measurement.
{"formula": "Cr5Mn6Al", "space_group": "Cmmm", "property": "plasma frequency and Fermi velocity", "method": {"name": "r²SCAN", "program": "The DFT code and BoltzTraP2 26.3.1", "known_error": "In our tests on 28 metals, its plasma frequencies missed the measured ones by 13% in the median and were mostly too high, most of all in the magnets Fe and FeSn, at 1.7 and 2.6 times the measured."}, "notes": ["BoltzTraP2 interpolated the bands from 516 irreducible k-points. The sums over the Fermi surface are at 300 K, without spin–orbit coupling. The plasma frequency is Drude's, unscreened. All electrons are taken to have one mean free path λ, which isn't calculated. Correlations that make electrons heavier are left out.", "These are the figures of the magnetic order that is given, and can change much with that order.", "The remaining notes are on the crystal's structure and ground state.", "r²SCAN puts the magnetic metals Cr, Fe and Co too low in energy beside many of their compounds, so one that has been made can seem unstable, most of all where that element is among its competing phases.", "r²SCAN can give a metal moments that are too large, or that the real one lacks, and can choose the wrong order.", "r²SCAN's large moments on Cr or Mn made several metals' volumes over 5% too large in our tests."], "structure": {"cell": {"a": 4.272, "b": 12.836, "c": 6.214}, "sites": [["Cr", "2a", 0, 0, 0], ["Cr", "4i", 0, 0.3324, 0], ["Cr", "4j", 0, 0.3363, 0.5], ["Mn", "4l", 0, 0.5, 0.2402], ["Mn", "8n", 0, 0.1693, 0.2477], ["Al", "2d", 0, 0, 0.5]], "relaxed_in": "r²SCAN", "starting_structure": "a calculated one from the Alexandria database"}, "values": {"plasma_frequency_eV": 3.61, "rms_fermi_velocity_1e5_m_per_s": 3.43, "resistivity_times_mean_free_path_1e-16_ohm_m2": 14.2, "lowest_plasma_frequency_eV": 2.7, "highest_plasma_frequency_eV": 4.67, "resistivity_times_mean_free_path_along_best_axis_1e-16_ohm_m2": 8.62, "resistivity_times_mean_free_path_along_worst_axis_1e-16_ohm_m2": 24.2, "spin_polarisation_of_current_percent": 37}, "ground_state": {"method": "r²SCAN", "program": "dft", "energy_above_hull_meV_per_atom": 18, "magnetic_order": "ferrimagnetic"}, "notes_on_the_results": {"notes": ["The plasma frequency is 4.67 eV along c, 3.16 along a and 2.70 along b, with a root mean square of 3.61.", "The resistivity times λ is 8.62 × 10⁻¹⁶ Ω m² along c, 18.7 along a and 24.2 along b, with a harmonic mean of 14.2.", "The mean plasma frequency is 2.99 eV for the majority spin and 2.03 eV for the minority spin, which add in squares. In these sums the two spins have 0.28 and 0.32 states per eV and atom, with root-mean-square velocities of 4.18 and 2.62 × 10⁵ m/s. With one relaxation time, the current's spin polarisation is 37%, in favour of the majority spin."]}, "run_times": {"this_property": ["r²SCAN single point with band energies, 6 runs (12 atoms, 540 k-points, spin-polarised): from 24 s (bands at 88 k-points) to 41 s (bands at 320 k-points) on 16 vCPUs (AMD EPYC), summing to 3.2 min.", "BoltzTraP2, band interpolation and Boltzmann transport, 3 runs (12 atoms, 16 bands): from 10 s (216 irreducible k-points) to 12 s (516 irreducible k-points) on 4 vCPUs (Intel Xeon), summing to 33 s.", "Together these used 54 vCPU-minutes."]}}